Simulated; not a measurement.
{"formula": "CoNiCuSi", "space_group": "F-43m", "property": "magnetic ground state among collinear orders", "method": {"name": "r²SCAN", "program": "dft", "known_error": "On metals of V to Ni other than oxides and halides in our tests, it told rightly whether a magnet has a net moment or is an antiferromagnet in 82 of 96, made strong magnets' net moments 14% too large on average, and gave moments to 13 of 22 that have no magnetic order. Its competing phases and elements may have used any of our builds. Put on one zero, their energies agreed within 0.13 meV per atom in nine of ten, but about one magnetic run in fifty ended in another state."}, "notes": ["The moments are spins alone, and a site's is that within a sphere whose radius is about 0.4 of its atom's shortest bond.", "r²SCAN puts the magnetic metals Cr, Fe and Co too low in energy beside many of their compounds, so one that has been made can seem unstable, most of all where that element is among its competing phases.", "Plain r²SCAN's moments in the antiferromagnetic metals that we tested were about right where the measured ones are large, but 1 to 2 μB too high where those are about 2 μB or less. Plain r²SCAN also gives moments, small or large, to many metals that have no magnetic order."], "caution": "Some of these results are doubtful; see the notes after them.", "values": {"magnetic_order": "antiferromagnetic", "kind_of_order_is_decided_in_this_method": true, "net_moment_μB_per_formula_unit": 0.0, "site_moments_μB": {"Co": [1.28, -1.28], "Ni": [0.05, -0.05]}, "list_of_orders": [{"order": "the ground state's order (spins opposed in 2/3 of the Co–Co pairs at 3.93 Å and none at 5.56 Å)", "energy_meV_per_magnetic_atom": -69}, {"order": "spins opposed in 2/3 of the Co–Co pairs at 3.93 Å and 1/3 at 5.56 Å", "energy_meV_per_magnetic_atom": -36}, {"order": "parallel spins", "energy_meV_per_magnetic_atom": 0}, {"order": "spins opposed in 1/3 of the Co–Co pairs at 3.93 Å and 1/3 at 5.56 Å", "energy_meV_per_magnetic_atom": 0.8}]}, "structure": {"cell": {"a": 5.563}, "sites": [["Co", "4a", 0, 0, 0], ["Ni", "4b", 0.5, 0.5, 0.5], ["Cu", "4c", 0.25, 0.25, 0.25], ["Si", "4d", 0.75, 0.75, 0.75]], "relaxed_in": "r²SCAN", "starting_structure": "a calculated one from the Open Quantum Materials Database"}, "ground_state": {"method": "r²SCAN", "program": "dft", "energy_above_hull_meV_per_atom": 55}, "notes_on_the_results": {"notes": ["By their coarse meshes of k-points, the list's energies can be several meV off.", "Spins are opposed in 2/3 of the Co–Co pairs at 3.93 Å and in none at 5.56 Å. The spins form alternating (100) layers, 2.8 Å apart.", "This is the lowest state found from six collinear starts. The list's distances and energies, per Co, are from rougher runs with fewer k-points, on the structure relaxed from parallel spins. With the two compared states relaxed and with the full k-points, this state lies 66 meV per Co below parallel spins. The list leaves out further states, from +89 up.", "In its magnetic order, a distortion strains the crystal by up to 0.2%, which is averaged out in the structure that is given."]}}